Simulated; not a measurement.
{"formula": "Cr5SnS8", "space_group": "Cm", "property": "Mössbauer parameters", "of": {"nucleus": "119Sn"}, "method": {"name": "r²SCAN", "program": "dft", "known_error": "In our tests its isomer shifts missed 27 measured ones by 0.12 mm/s on average, and its splittings were typically a quarter off, and too large for tin(II)."}, "notes": ["The parameters are for atoms at rest. Velocities are for the γ ray of 23.87 keV. The splitting has the sign of eQVzz, for the excited level's tabulated quadrupole moment Q of −132 mb (Stone, IAEA, INDC(NDS)-0833, 2021).", "The hyperfine field rests on the calculated magnetic order, leaves out its orbital and dipolar parts, and isn't given as a value. At Sb in Pd₂MnSb it was 15% too large (Phys. Rev. C 13, OSTI 7362589).", "The isomer shift is against CaSnO₃ or SnO₂, from the density at the nucleus by a straight line that is fitted to the measured shifts of 27 sites. How well it ranks similar crystals hasn't been tested.", "Spin–orbit coupling is left out, which can move the gradients at and beside Sn. In our tests it moved some heavy elements' by next to nothing, and Bi's in Bi₂Se₃ by over half.", "The gradients are those of the magnetic state, whose order, uneven filling of the orbitals or slight distortion can give a site a gradient or an asymmetry that the structure's symmetry forbids.", "The remaining notes are on the crystal's structure and ground state.", "Without a U, r²SCAN can turn an insulating sulfide or selenide with moments into a metal, as r²SCAN did GaV₄S₈ in our tests, though most such metals had no gap in HSE06 either.", "r²SCAN can give a metal moments that are too large, or that the real one lacks, and can choose the wrong order.", "r²SCAN's large moments on Cr made several metals' volumes over 5% too large in our tests."], "caution": "The crystal's structure or ground state is in some doubt; see the notes after the results.", "structure": {"cell": {"a": 18.052, "b": 3.441, "c": 8.627, "beta": 103.57}, "sites": [["Cr", "2a", 0, 0, 0], ["Cr", "2a", 0.0446, 0, 0.3518], ["Cr", "2a", 0.3469, 0, 0.021], ["Cr", "2a", 0.635, 0, 0.6857], ["Cr", "2a", 0.6843, 0, 0.0437], ["Sn", "2a", 0.8113, 0, 0.5737], ["S", "2a", 0.1044, 0, 0.8625], ["S", "2a", 0.1701, 0, 0.5238], ["S", "2a", 0.2568, 0, 0.1879], ["S", "2a", 0.4308, 0, 0.8433], ["S", "2a", 0.5138, 0, 0.5101], ["S", "2a", 0.5788, 0, 0.1702], ["S", "2a", 0.7713, 0, 0.8582], ["S", "2a", 0.9175, 0, 0.1778]], "relaxed_in": "r²SCAN", "starting_structure": "a calculated one from the Alexandria database"}, "values": {"sites": {"Sn": {"isomer_shift_mm_per_s": 3.59, "quadrupole_splitting_mm_per_s": 2.03, "Vzz_1e21_V_per_m2": -22.7, "asymmetry": 0.71, "Vzz_axis": "along b", "contact_hyperfine_field_T": null}}}, "ground_state": {"method": "r²SCAN", "program": "dft", "energy_above_hull_meV_per_atom": 53, "magnetic_order": "antiferromagnetic", "kind_of_order_is_decided_in_this_method": false}, "notes_on_the_results": {"notes": ["At Sn the calculation gives a contact hyperfine field of size 3.4 T.", "By Löwdin's projections, Sn's valence shell holds 1.86 s and 1.64 p electrons, of which the p orbital along the axis of Vzz holds 0.72 electrons, and the two across it 0.46 each on average. These counts move charge from anions to cations, so they compare only between sites with like neighbours, and to about 0.03 electron. In our tests such counts followed large changes of a gradient, but not always those of about 10%. In a few test crystals an s electron was worth about +3.6 mm/s of shift, and a p electron −0.4.", "The remaining notes are on the crystal's structure and ground state.", "The magnetic order is undecided, since the lowest states are too close to rank with confidence.", "The ground state's Fermi level lies about 0.7 eV above a gap of about 0.4 eV, with 2 electrons between them for every 28 atoms."]}, "run_times": {"this_property": ["r²SCAN single point with electric field gradients, 2 runs (28 atoms, spin-polarised): 3.3 min (225 k-points) and 3.5 min (96 k-points) on 16 vCPUs (AMD EPYC).", "r²SCAN single point (28 atoms, 240 k-points, spin-polarised): 4.8 min on 16 vCPUs (AMD EPYC).", "Together these used 3.1 vCPU-hours."]}}